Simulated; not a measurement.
{"material": "amorphous Lu₀.₉Ga₀.₁O₁.₅ on GaN", "family": "amorphous insulators on GaN and silicon carbide", "design": {"channel": "GaN", "host": "Lu", "guest": "Ga", "share": 0.1, "nitrogen": 0}, "what": "one periodic stack of amorphous Lu₀.₉Ga₀.₁O₁.₅ and GaN(0001), with two interfaces", "formula": "Ga124Lu38H18N120O72", "method": "Quenched from the melt with the learned potential PET-MAD, and partly relaxed in r²SCAN with the channel's inner planes held. The barriers use this stack's line-up, HSE06 edges for the channel, and dielectric-dependent PBE0 edges for the vibrating glass. The channel is two mirrored halves, whose backs are capped with hydrogen and face each other across a gap.", "check_against_measurements": {"summary": "Barriers for holes were compared with 18 photoemission values from three groups, mostly of simple oxides on GaN. A change of insulator within one group's values was 0.63 eV off, against 1.03 eV for predicting no change, but among the metal oxides alone it was hardly better than predicting no change. Barriers for electrons failed the same check (1.6 eV off, no better than no change), and oxynitrides, the interface's own dipole and the other properties are unchecked.", "properties": {"barrier for holes": {"bar": "missed, with an error in a change of 0.63 eV, where 0.5 was allowed and predicting no change gives 1.03", "least_change_taken_as_resolved": "0.65 eV"}}, "failed": {"barrier for electrons": "an error in a change of 1.63 eV, against a bar of 0.50 and 1.60 for predicting no change"}}, "known_limit": "Against 12 measured cases on GaN and SiC, ten of this method's conduction edges were within about 0.8 eV, as often high as low. MgO's was about 3 eV too low, and that of an oxide of Al and Ti 1.5 eV too high. So a change in the barrier for electrons between insulators was no better than predicting none.", "caveats": ["By our own rule, a cell is partly crystallised if its cations' strongest Bragg peak is over half a perfect crystal's. Glassy ones have 0.15 to 0.4 of it, and some lie between.", "The hybrid's gaps of these glasses can miss those of real films by about 2 eV either way. Silica's is 9.9 eV against a measured 8.9 (Afanas'ev and Stesmans, 2000), and MgO's barriers on GaN are 2.3 eV for holes and 0.1 for electrons, against a measured 1.2 and 2.8 (Supardan and colleagues, 2019)."], "quench_ps": 13.8, "partly_crystallised": false, "strongest_bragg_peak_of_the_cations": 0.147, "barriers_ev": {"electrons": 0.994, "holes": 1.308}, "r2scan_gap_at_one_k_point_ev": 2.16, "largest_force_left_ev_angstrom": 0.051, "structure_from_learned_potential": {"lattice_angstrom": [[9.567, 5.524, 0.0], [-9.567, 5.524, 0.0], [0.0, 0.0, 45.192]], "sites_fractional": [["Ga", 0.9985, 0.5005, 0.6183], ["Ga", 0.1647, 0.8318, 0.6219], ["Ga", 0.9973, 0.9969, 0.6199], ["Ga", 0.1645, 0.3331, 0.6199], ["Ga", 0.3336, 0.6687, 0.6196], ["Ga", 0.3287, 0.1624, 0.6212], ["Ga", 0.4969, 0.4999, 0.6197], ["Ga", 0.6654, 0.834, 0.6211], ["Ga", 0.4972, 0.0004, 0.6212], ["Ga", 0.6641, 0.332, 0.6205], ["Ga", 0.8301, 0.6653, 0.6202], ["Ga", 0.8299, 0.1644, 0.6193], ["N", 0.1668, 0.6686, 0.6061], ["N", 0.3308, 0.9979, 0.6068], ["N", 0.1646, 0.1659, 0.6068], ["N", 0.3305, 0.4997, 0.6062], ["N", 0.5, 0.8358, 0.6066], ["N", 0.4964, 0.3308, 0.607], ["N", 0.6648, 0.667, 0.6064], ["N", 0.8314, 0.9978, 0.6061], ["N", 0.663, 0.1655, 0.6066], ["N", 0.8293, 0.4988, 0.6062], ["N", 0.9981, 0.8308, 0.6067], ["N", 0.9973, 0.3317, 0.6058], ["Ga", 0.1671, 0.6678, 0.5631], ["Ga", 0.333, 0.9995, 0.5636], ["Ga", 0.1667, 0.1666, 0.5634], ["Ga", 0.333, 0.5, 0.563], ["Ga", 0.5004, 0.8341, 0.5634], ["Ga", 0.4994, 0.3327, 0.5636], ["Ga", 0.6667, 0.6671, 0.5633], ["Ga", 0.8329, 0.9993, 0.5631], ["Ga", 0.6659, 0.1663, 0.5633], ["Ga", 0.8324, 0.4998, 0.563], ["Ga", 0.0002, 0.8329, 0.5634], ["Ga", 0.9998, 0.3329, 0.5628], ["N", 0.0, 0.5, 0.5492], ["N", 0.1667, 0.8333, 0.5492], ["N", 0.0, 0.0, 0.5492], ["N", 0.1667, 0.3333, 0.5492], ["N", 0.3333, 0.6667, 0.5492], ["N", 0.3333, 0.1667, 0.5492], ["N", 0.5, 0.5, 0.5492], ["N", 0.6667, 0.8333, 0.5492], ["N", 0.5, 0.0, 0.5492], ["N", 0.6667, 0.3333, 0.5492], ["N", 0.8333, 0.6667, 0.5492], ["N", 0.8333, 0.1667, 0.5492], ["Ga", 0.0, 0.5, 0.5059], ["Ga", 0.1667, 0.8333, 0.5059], ["Ga", 0.0, 0.0, 0.5059], ["Ga", 0.1667, 0.3333, 0.5059], ["Ga", 0.3333, 0.6667, 0.5059], ["Ga", 0.3333, 0.1667, 0.5059], ["Ga", 0.5, 0.5, 0.5059], ["Ga", 0.6667, 0.8333, 0.5059], ["Ga", 0.5, 0.0, 0.5059], ["Ga", 0.6667, 0.3333, 0.5059], ["Ga", 0.8333, 0.6667, 0.5059], ["Ga", 0.8333, 0.1667, 0.5059], ["N", 0.1667, 0.6667, 0.4918], ["N", 0.3333, 1.0, 0.4918], ["N", 0.1667, 0.1667, 0.4918], ["N", 0.3333, 0.5, 0.4918], ["N", 0.5, 0.8333, 0.4918], ["N", 0.5, 0.3333, 0.4918], ["N", 0.6667, 0.6667, 0.4918], ["N", 0.8333, 1.0, 0.4918], ["N", 0.6667, 0.1667, 0.4918], ["N", 0.8333, 0.5, 0.4918], ["N", 0.0, 0.8333, 0.4918], ["N", 1.0, 0.3333, 0.4918], ["Ga", 0.1667, 0.6667, 0.4484], ["Ga", 0.3333, 1.0, 0.4484], ["Ga", 0.1667, 0.1667, 0.4484], ["Ga", 0.3333, 0.5, 0.4484], ["Ga", 0.5, 0.8333, 0.4484], ["Ga", 0.5, 0.3333, 0.4484], ["Ga", 0.6667, 0.6667, 0.4484], ["Ga", 0.8333, 1.0, 0.4484], ["Ga", 0.6667, 0.1667, 0.4484], ["Ga", 0.8333, 0.5, 0.4484], ["Ga", 0.0, 0.8333, 0.4484], ["Ga", 1.0, 0.3333, 0.4484], ["N", 0.0, 0.5, 0.4343], ["N", 0.1667, 0.8333, 0.4343], ["N", 0.0, 0.0, 0.4343], ["N", 0.1667, 0.3333, 0.4343], ["N", 0.3333, 0.6667, 0.4343], ["N", 0.3333, 0.1667, 0.4343], ["N", 0.5, 0.5, 0.4343], ["N", 0.6667, 0.8333, 0.4343], ["N", 0.5, 0.0, 0.4343], ["N", 0.6667, 0.3333, 0.4343], ["N", 0.8333, 0.6667, 0.4343], ["N", 0.8333, 0.1667, 0.4343], ["Ga", 0.0, 0.5, 0.391], ["Ga", 0.1667, 0.8333, 0.391], ["Ga", 0.0, 0.0, 0.391], ["Ga", 0.1667, 0.3333, 0.391], ["Ga", 0.3333, 0.6667, 0.391], ["Ga", 0.3333, 0.1667, 0.391], ["Ga", 0.5, 0.5, 0.391], ["Ga", 0.6667, 0.8333, 0.391], ["Ga", 0.5, 0.0, 0.391], ["Ga", 0.6667, 0.3333, 0.391], ["Ga", 0.8333, 0.6667, 0.391], ["Ga", 0.8333, 0.1667, 0.391], ["N", 0.1667, 0.6667, 0.3768], ["N", 0.3333, 1.0, 0.3768], ["N", 0.1667, 0.1667, 0.3768], ["N", 0.3333, 0.5, 0.3768], ["N", 0.5, 0.8333, 0.3768], ["N", 0.5, 0.3333, 0.3768], ["N", 0.6667, 0.6667, 0.3768], ["N", 0.8333, 1.0, 0.3768], ["N", 0.6667, 0.1667, 0.3768], ["N", 0.8333, 0.5, 0.3768], ["N", 0.0, 0.8333, 0.3768], ["N", 1.0, 0.3333, 0.3768], ["H", 0.3333, 1.0, 0.3542], ["H", 0.1667, 0.1667, 0.3542], ["H", 0.3333, 0.5, 0.3542], ["H", 0.5, 0.8333, 0.3542], ["H", 0.6667, 0.6667, 0.3542], ["H", 0.6667, 0.1667, 0.3542], ["H", 0.8333, 0.5, 0.3542], ["H", 0.0, 0.8333, 0.3542], ["H", 1.0, 0.3333, 0.3542], ["Ga", 0.9995, 0.4987, 0.001], ["Ga", 0.1663, 0.8326, 0.9966], ["Ga", 0.9901, 0.9928, 0.0009], ["Ga", 0.1645, 0.331, 0.0078], ["Ga", 0.329, 0.6654, 0.0007], ["Ga", 0.333, 0.1629, 0.9997], ["Ga", 0.4986, 0.4991, 0.9982], ["Ga", 0.6652, 0.8308, 0.998], ["Ga", 0.5031, 0.9974, 0.9994], ["Ga", 0.6652, 0.3308, 0.0005], ["Ga", 0.8342, 0.6636, 0.9984], ["Ga", 0.8299, 0.1617, 0.9994], ["N", 0.164, 0.6681, 0.014], ["N", 0.3326, 0.997, 0.0132], ["N", 0.1639, 0.1621, 0.0137], ["N", 0.3323, 0.4983, 0.0145], ["N", 0.4988, 0.828, 0.0143], ["N", 0.4968, 0.332, 0.0134], ["N", 0.6657, 0.6639, 0.0129], ["N", 0.8271, 0.9963, 0.0146], ["N", 0.667, 0.1657, 0.0145], ["N", 0.832, 0.4965, 0.0146], ["N", 0.0017, 0.832, 0.0136], ["N", 0.9969, 0.3291, 0.0151], ["Ga", 0.1665, 0.6679, 0.0572], ["Ga", 0.3331, 0.9986, 0.0567], ["Ga", 0.1665, 0.1642, 0.0581], ["Ga", 0.3356, 0.5019, 0.0582], ["Ga", 0.5009, 0.8333, 0.0571], ["Ga", 0.4999, 0.3336, 0.057], ["Ga", 0.6672, 0.667, 0.0565], ["Ga", 0.8317, 0.9992, 0.0575], ["Ga", 0.6665, 0.1664, 0.0574], ["Ga", 0.8328, 0.4999, 0.0574], ["Ga", 0.0007, 0.8323, 0.0568], ["Ga", 0.9976, 0.3326, 0.0585], ["N", 0.0, 0.5, 0.0716], ["N", 0.1667, 0.8333, 0.0716], ["N", 0.0, 0.0, 0.0716], ["N", 0.1667, 0.3333, 0.0716], ["N", 0.3333, 0.6667, 0.0716], ["N", 0.3333, 0.1667, 0.0716], ["N", 0.5, 0.5, 0.0716], ["N", 0.6667, 0.8333, 0.0716], ["N", 0.5, 0.0, 0.0716], ["N", 0.6667, 0.3333, 0.0716], ["N", 0.8333, 0.6667, 0.0716], ["N", 0.8333, 0.1667, 0.0716], ["Ga", 0.0, 0.5, 0.1149], ["Ga", 0.1667, 0.8333, 0.1149], ["Ga", 0.0, 0.0, 0.1149], ["Ga", 0.1667, 0.3333, 0.1149], ["Ga", 0.3333, 0.6667, 0.1149], ["Ga", 0.3333, 0.1667, 0.1149], ["Ga", 0.5, 0.5, 0.1149], ["Ga", 0.6667, 0.8333, 0.1149], ["Ga", 0.5, 0.0, 0.1149], ["Ga", 0.6667, 0.3333, 0.1149], ["Ga", 0.8333, 0.6667, 0.1149], ["Ga", 0.8333, 0.1667, 0.1149], ["N", 0.1667, 0.6667, 0.1291], ["N", 0.3333, 1.0, 0.1291], ["N", 0.1667, 0.1667, 0.1291], ["N", 0.3333, 0.5, 0.1291], ["N", 0.5, 0.8333, 0.1291], ["N", 0.5, 0.3333, 0.1291], ["N", 0.6667, 0.6667, 0.1291], ["N", 0.8333, 1.0, 0.1291], ["N", 0.6667, 0.1667, 0.1291], ["N", 0.8333, 0.5, 0.1291], ["N", 0.0, 0.8333, 0.1291], ["N", 1.0, 0.3333, 0.1291], ["Ga", 0.1667, 0.6667, 0.1724], ["Ga", 0.3333, 1.0, 0.1724], ["Ga", 0.1667, 0.1667, 0.1724], ["Ga", 0.3333, 0.5, 0.1724], ["Ga", 0.5, 0.8333, 0.1724], ["Ga", 0.5, 0.3333, 0.1724], ["Ga", 0.6667, 0.6667, 0.1724], ["Ga", 0.8333, 1.0, 0.1724], ["Ga", 0.6667, 0.1667, 0.1724], ["Ga", 0.8333, 0.5, 0.1724], ["Ga", 0.0, 0.8333, 0.1724], ["Ga", 1.0, 0.3333, 0.1724], ["N", 0.0, 0.5, 0.1866], ["N", 0.1667, 0.8333, 0.1866], ["N", 0.0, 0.0, 0.1866], ["N", 0.1667, 0.3333, 0.1866], ["N", 0.3333, 0.6667, 0.1866], ["N", 0.3333, 0.1667, 0.1866], ["N", 0.5, 0.5, 0.1866], ["N", 0.6667, 0.8333, 0.1866], ["N", 0.5, 0.0, 0.1866], ["N", 0.6667, 0.3333, 0.1866], ["N", 0.8333, 0.6667, 0.1866], ["N", 0.8333, 0.1667, 0.1866], ["Ga", 0.0, 0.5, 0.2299], ["Ga", 0.1667, 0.8333, 0.2299], ["Ga", 0.0, 0.0, 0.2299], ["Ga", 0.1667, 0.3333, 0.2299], ["Ga", 0.3333, 0.6667, 0.2299], ["Ga", 0.3333, 0.1667, 0.2299], ["Ga", 0.5, 0.5, 0.2299], ["Ga", 0.6667, 0.8333, 0.2299], ["Ga", 0.5, 0.0, 0.2299], ["Ga", 0.6667, 0.3333, 0.2299], ["Ga", 0.8333, 0.6667, 0.2299], ["Ga", 0.8333, 0.1667, 0.2299], ["N", 0.1667, 0.6667, 0.244], ["N", 0.3333, 1.0, 0.244], ["N", 0.1667, 0.1667, 0.244], ["N", 0.3333, 0.5, 0.244], ["N", 0.5, 0.8333, 0.244], ["N", 0.5, 0.3333, 0.244], ["N", 0.6667, 0.6667, 0.244], ["N", 0.8333, 1.0, 0.244], ["N", 0.6667, 0.1667, 0.244], ["N", 0.8333, 0.5, 0.244], ["N", 0.0, 0.8333, 0.244], ["N", 1.0, 0.3333, 0.244], ["H", 0.3333, 1.0, 0.2666], ["H", 0.1667, 0.1667, 0.2666], ["H", 0.3333, 0.5, 0.2666], ["H", 0.5, 0.8333, 0.2666], ["H", 0.6667, 0.6667, 0.2666], ["H", 0.6667, 0.1667, 0.2666], ["H", 0.8333, 0.5, 0.2666], ["H", 0.0, 0.8333, 0.2666], ["H", 1.0, 0.3333, 0.2666], ["O", 0.3231, 0.8211, 0.7201], ["Lu", 0.1723, 0.4585, 0.8138], ["Lu", 0.7002, 0.8529, 0.7481], ["O", 0.6671, 0.828, 0.9566], ["Lu", 0.8399, 0.6556, 0.9161], ["O", 0.9396, 0.4518, 0.8107], ["O", 0.8474, 0.2667, 0.896], ["Lu", 0.1558, 0.801, 0.7514], ["O", 0.8685, 0.3379, 0.7115], ["O", 0.6679, 0.9763, 0.8956], ["Lu", 0.6639, 0.829, 0.8664], ["O", 0.2051, 0.1376, 0.7731], ["O", 0.1836, 0.4884, 0.8943], ["O", 0.5087, 0.1703, 0.7133], ["Lu", 0.8242, 0.0054, 0.9297], ["O", 0.4922, 0.1456, 0.904], ["O", 0.0564, 0.3035, 0.7809], ["O", 0.0047, 0.5125, 0.6586], ["O", 0.368, 0.2952, 0.8916], ["Ga", 0.6121, 0.0573, 0.7578], ["Lu", 0.2177, 0.3237, 0.7494], ["O", 0.5213, 0.7028, 0.7198], ["O", 0.8566, 0.9539, 0.8379], ["O", 0.8334, 0.8318, 0.897], ["Lu", 0.7056, 0.3026, 0.8088], ["O", 0.6521, 0.004, 0.721], ["Lu", 0.019, 0.9512, 0.8686], ["O", 0.3457, 0.7681, 0.9056], ["O", 0.6611, 0.3269, 0.9595], ["Lu", 0.9898, 0.1572, 0.6823], ["O", 0.8411, 0.1686, 0.9586], ["Lu", 0.3466, 0.6667, 0.7502], ["O", 0.2055, 0.123, 0.847], ["O", 0.9822, 0.7786, 0.8405], ["Lu", 0.6849, 0.1714, 0.6897], ["O", 0.3242, 0.16, 0.9581], ["Lu", 0.3833, 0.9513, 0.9283], ["O", 0.0501, 0.1124, 0.9036], ["O", 0.3355, 0.6719, 0.6607], ["Lu", 0.1503, 0.6241, 0.9298], ["O", 0.3285, 0.1532, 0.6621], ["O", 0.1769, 0.6151, 0.8445], ["O", 0.7843, 0.1869, 0.7732], ["Lu", 0.3214, 0.9958, 0.6914], ["O", 0.6883, 0.0993, 0.8278], ["Ga", 0.3285, 0.6562, 0.8726], ["O", 0.6681, 0.4907, 0.7121], ["Lu", 0.9492, 0.3972, 0.7578], ["O", 0.2595, 0.8917, 0.7976], ["Lu", 0.8347, 0.3361, 0.9382], ["Lu", 0.9532, 0.4363, 0.8661], ["Lu", 0.8473, 0.4953, 0.6871], ["O", 0.3386, 0.511, 0.7788], ["O", 0.5007, 0.3378, 0.7989], ["O", 0.9713, 0.7475, 0.7785], ["Lu", 0.8406, 0.7897, 0.8102], ["O", 0.2007, 0.9635, 0.896], ["O", 0.3146, 0.6501, 0.9604], ["Ga", 0.3442, 0.1203, 0.8762], ["O", 0.48, 0.4956, 0.9571], ["O", 0.1498, 0.3346, 0.6613], ["Lu", 0.5342, 0.302, 0.751], ["O", 0.0114, 0.4793, 0.9611], ["O", 0.162, 0.8449, 0.6627], ["O", 0.8567, 0.6577, 0.9596], ["O", 0.4397, 0.0859, 0.8446], ["O", 0.6733, 0.6737, 0.7748], ["Lu", 0.4852, 0.6754, 0.9361], ["Lu", 0.503, 0.528, 0.8044], ["O", 0.4978, 0.4981, 0.6602], ["Lu", 0.1657, 0.5122, 0.6821], ["O", 0.1527, 0.6221, 0.7734], ["O", 0.9916, 0.9934, 0.661], ["O", 0.4934, 0.6362, 0.8891], ["Lu", 0.4783, 0.3299, 0.6854], ["O", 0.9819, 0.6573, 0.719], ["Lu", 0.9911, 0.834, 0.6878], ["O", 0.8915, 0.9644, 0.7757], ["Ga", 0.0492, 0.0241, 0.751], ["O", 0.0389, 0.1501, 0.726], ["Lu", 0.0788, 0.6921, 0.815], ["O", 0.1817, 0.8448, 0.9539], ["O", 0.6496, 0.4881, 0.9054], ["Lu", 0.317, 0.1161, 0.8086], ["O", 0.4942, 0.002, 0.6634], ["Lu", 0.8073, 0.6223, 0.7481], ["O", 0.5203, 0.9895, 0.9602], ["O", 0.6666, 0.33, 0.6621], ["Lu", 0.8928, 0.1352, 0.8097], ["Lu", 0.6507, 0.1483, 0.8746], ["O", 0.6491, 0.8219, 0.6618], ["O", 0.819, 0.7988, 0.7186], ["Lu", 0.1397, 0.0255, 0.9361], ["Lu", 0.531, 0.4831, 0.8701], ["O", 0.0296, 0.2905, 0.8432], ["O", 0.341, 0.449, 0.84], ["O", 0.4657, 0.7848, 0.8444], ["O", 0.3923, 0.3416, 0.7264], ["Lu", 0.4683, 0.9359, 0.8163], ["O", 0.9633, 0.5654, 0.9034], ["O", 0.5105, 0.1225, 0.7779], ["O", 0.73, 0.3563, 0.8536], ["O", 0.7534, 0.4206, 0.7649], ["Lu", 0.6479, 0.6591, 0.6876], ["Lu", 0.1763, 0.2996, 0.8769], ["O", 0.1847, 0.4809, 0.7268], ["O", 0.8267, 0.6636, 0.662], ["O", 0.6576, 0.646, 0.8374], ["O", 0.9699, 0.9878, 0.9607], ["Lu", 0.5012, 0.3311, 0.9345], ["Lu", 0.491, 0.831, 0.6876], ["O", 0.8209, 0.151, 0.6599], ["O", 0.5349, 0.8723, 0.7742], ["O", 0.1389, 0.9548, 0.7238]]}, "structure_after_r2scan": {"lattice_angstrom": [[9.567, 5.524, 0.0], [-9.567, 5.524, 0.0], [0.0, 0.0, 45.192]], "sites_fractional": [["Ga", 1.0, 0.5016, 0.6184], ["Ga", 0.1667, 0.8331, 0.6223], ["Ga", 0.9988, 0.9984, 0.6202], ["Ga", 0.1659, 0.3347, 0.6203], ["Ga", 0.335, 0.6695, 0.6199], ["Ga", 0.3301, 0.1637, 0.6218], ["Ga", 0.4985, 0.5008, 0.6202], ["Ga", 0.667, 0.8348, 0.6213], ["Ga", 0.4987, 0.0015, 0.6216], ["Ga", 0.6655, 0.3332, 0.621], ["Ga", 0.832, 0.6667, 0.6206], ["Ga", 0.8312, 0.1652, 0.6194], ["N", 0.1684, 0.6698, 0.6062], ["N", 0.3324, 0.9993, 0.6071], ["N", 0.166, 0.1674, 0.6071], ["N", 0.3321, 0.5008, 0.6065], ["N", 0.5013, 0.8368, 0.6069], ["N", 0.4978, 0.3318, 0.6072], ["N", 0.6664, 0.6677, 0.6067], ["N", 0.8328, 0.9988, 0.6062], ["N", 0.6644, 0.1666, 0.6068], ["N", 0.8307, 0.5, 0.6064], ["N", 0.0, 0.8323, 0.6069], ["N", 0.9987, 0.3329, 0.6059], ["Ga", 0.1674, 0.6681, 0.5633], ["Ga", 0.3332, 0.9997, 0.5639], ["Ga", 0.1669, 0.1669, 0.5636], ["Ga", 0.3331, 0.5001, 0.5633], ["Ga", 0.5005, 0.8343, 0.5636], ["Ga", 0.4996, 0.3328, 0.5638], ["Ga", 0.6669, 0.6672, 0.5635], ["Ga", 0.8331, 0.9994, 0.5633], ["Ga", 0.6659, 0.1665, 0.5635], ["Ga", 0.8325, 0.5, 0.5633], ["Ga", 0.0004, 0.8331, 0.5637], ["Ga", 1.0, 0.3331, 0.563], ["N", 0.0, 0.5, 0.5492], ["N", 0.1667, 0.8333, 0.5492], ["N", 0.0, 0.0, 0.5492], ["N", 0.1667, 0.3333, 0.5492], ["N", 0.3333, 0.6667, 0.5492], ["N", 0.3333, 0.1667, 0.5492], ["N", 0.5, 0.5, 0.5492], ["N", 0.6667, 0.8333, 0.5492], ["N", 0.5, 0.0, 0.5492], ["N", 0.6667, 0.3333, 0.5492], ["N", 0.8333, 0.6667, 0.5492], ["N", 0.8333, 0.1667, 0.5492], ["Ga", 0.0, 0.5, 0.5059], ["Ga", 0.1667, 0.8333, 0.5059], ["Ga", 0.0, 0.0, 0.5059], ["Ga", 0.1667, 0.3333, 0.5059], ["Ga", 0.3333, 0.6667, 0.5059], ["Ga", 0.3333, 0.1667, 0.5059], ["Ga", 0.5, 0.5, 0.5059], ["Ga", 0.6667, 0.8333, 0.5059], ["Ga", 0.5, 0.0, 0.5059], ["Ga", 0.6667, 0.3333, 0.5059], ["Ga", 0.8333, 0.6667, 0.5059], ["Ga", 0.8333, 0.1667, 0.5059], ["N", 0.1667, 0.6667, 0.4918], ["N", 0.3333, 1.0, 0.4918], ["N", 0.1667, 0.1667, 0.4918], ["N", 0.3333, 0.5, 0.4918], ["N", 0.5, 0.8333, 0.4918], ["N", 0.5, 0.3333, 0.4918], ["N", 0.6667, 0.6667, 0.4918], ["N", 0.8333, 1.0, 0.4918], ["N", 0.6667, 0.1667, 0.4918], ["N", 0.8333, 0.5, 0.4918], ["N", 0.0, 0.8333, 0.4918], ["N", 1.0, 0.3333, 0.4918], ["Ga", 0.1667, 0.6667, 0.4484], ["Ga", 0.3333, 1.0, 0.4484], ["Ga", 0.1667, 0.1667, 0.4484], ["Ga", 0.3333, 0.5, 0.4484], ["Ga", 0.5, 0.8333, 0.4484], ["Ga", 0.5, 0.3333, 0.4484], ["Ga", 0.6667, 0.6667, 0.4484], ["Ga", 0.8333, 1.0, 0.4484], ["Ga", 0.6667, 0.1667, 0.4484], ["Ga", 0.8333, 0.5, 0.4484], ["Ga", 0.0, 0.8333, 0.4484], ["Ga", 1.0, 0.3333, 0.4484], ["N", 0.0, 0.5, 0.4343], ["N", 0.1667, 0.8333, 0.4343], ["N", 0.0, 0.0, 0.4343], ["N", 0.1667, 0.3333, 0.4343], ["N", 0.3333, 0.6667, 0.4343], ["N", 0.3333, 0.1667, 0.4343], ["N", 0.5, 0.5, 0.4343], ["N", 0.6667, 0.8333, 0.4343], ["N", 0.5, 0.0, 0.4343], ["N", 0.6667, 0.3333, 0.4343], ["N", 0.8333, 0.6667, 0.4343], ["N", 0.8333, 0.1667, 0.4343], ["Ga", 0.0, 0.5, 0.391], ["Ga", 0.1667, 0.8333, 0.391], ["Ga", 0.0, 0.0, 0.391], ["Ga", 0.1667, 0.3333, 0.391], ["Ga", 0.3333, 0.6667, 0.391], ["Ga", 0.3333, 0.1667, 0.391], ["Ga", 0.5, 0.5, 0.391], ["Ga", 0.6667, 0.8333, 0.391], ["Ga", 0.5, 0.0, 0.391], ["Ga", 0.6667, 0.3333, 0.391], ["Ga", 0.8333, 0.6667, 0.391], ["Ga", 0.8333, 0.1667, 0.391], ["N", 0.1667, 0.6667, 0.3768], ["N", 0.3333, 1.0, 0.3768], ["N", 0.1667, 0.1667, 0.3768], ["N", 0.3333, 0.5, 0.3768], ["N", 0.5, 0.8333, 0.3768], ["N", 0.5, 0.3333, 0.3768], ["N", 0.6667, 0.6667, 0.3768], ["N", 0.8333, 1.0, 0.3768], ["N", 0.6667, 0.1667, 0.3768], ["N", 0.8333, 0.5, 0.3768], ["N", 0.0, 0.8333, 0.3768], ["N", 1.0, 0.3333, 0.3768], ["H", 0.3333, 1.0, 0.3542], ["H", 0.1667, 0.1667, 0.3542], ["H", 0.3333, 0.5, 0.3542], ["H", 0.5, 0.8333, 0.3542], ["H", 0.6667, 0.6667, 0.3542], ["H", 0.6667, 0.1667, 0.3542], ["H", 0.8333, 0.5, 0.3542], ["H", 0.0, 0.8333, 0.3542], ["H", 1.0, 0.3333, 0.3542], ["Ga", 0.0027, 0.5011, 0.0011], ["Ga", 0.1693, 0.8358, 0.9964], ["Ga", 0.9929, 0.9956, 0.0009], ["Ga", 0.1665, 0.3331, 0.0076], ["Ga", 0.3328, 0.6679, 0.0005], ["Ga", 0.3355, 0.1666, 0.0002], ["Ga", 0.5017, 0.502, 0.9985], ["Ga", 0.6689, 0.8346, 0.9981], ["Ga", 0.5043, 0.9993, 0.9996], ["Ga", 0.668, 0.3327, 0.0008], ["Ga", 0.8362, 0.6656, 0.9987], ["Ga", 0.8323, 0.1648, 0.9993], ["N", 0.1676, 0.6709, 0.0138], ["N", 0.3346, 0.9999, 0.0134], ["N", 0.1659, 0.1644, 0.0141], ["N", 0.3347, 0.5002, 0.0146], ["N", 0.5018, 0.8306, 0.0144], ["N", 0.5003, 0.335, 0.0137], ["N", 0.6686, 0.6671, 0.0131], ["N", 0.8304, 0.9997, 0.0146], ["N", 0.6689, 0.1672, 0.0147], ["N", 0.8351, 0.4989, 0.0146], ["N", 0.0038, 0.8341, 0.0135], ["N", 0.9992, 0.3314, 0.0152], ["Ga", 0.167, 0.6685, 0.057], ["Ga", 0.3332, 0.9988, 0.0566], ["Ga", 0.1666, 0.1645, 0.0581], ["Ga", 0.3357, 0.5021, 0.0581], ["Ga", 0.5012, 0.8336, 0.057], ["Ga", 0.5004, 0.334, 0.0571], ["Ga", 0.6675, 0.6674, 0.0564], ["Ga", 0.832, 0.9996, 0.0573], ["Ga", 0.6667, 0.1665, 0.0573], ["Ga", 0.8332, 0.5002, 0.0573], ["Ga", 0.001, 0.8326, 0.0566], ["Ga", 0.9977, 0.3327, 0.0584], ["N", 0.0, 0.5, 0.0716], ["N", 0.1667, 0.8333, 0.0716], ["N", 0.0, 0.0, 0.0716], ["N", 0.1667, 0.3333, 0.0716], ["N", 0.3333, 0.6667, 0.0716], ["N", 0.3333, 0.1667, 0.0716], ["N", 0.5, 0.5, 0.0716], ["N", 0.6667, 0.8333, 0.0716], ["N", 0.5, 0.0, 0.0716], ["N", 0.6667, 0.3333, 0.0716], ["N", 0.8333, 0.6667, 0.0716], ["N", 0.8333, 0.1667, 0.0716], ["Ga", 0.0, 0.5, 0.1149], ["Ga", 0.1667, 0.8333, 0.1149], ["Ga", 0.0, 0.0, 0.1149], ["Ga", 0.1667, 0.3333, 0.1149], ["Ga", 0.3333, 0.6667, 0.1149], ["Ga", 0.3333, 0.1667, 0.1149], ["Ga", 0.5, 0.5, 0.1149], ["Ga", 0.6667, 0.8333, 0.1149], ["Ga", 0.5, 0.0, 0.1149], ["Ga", 0.6667, 0.3333, 0.1149], ["Ga", 0.8333, 0.6667, 0.1149], ["Ga", 0.8333, 0.1667, 0.1149], ["N", 0.1667, 0.6667, 0.1291], ["N", 0.3333, 1.0, 0.1291], ["N", 0.1667, 0.1667, 0.1291], ["N", 0.3333, 0.5, 0.1291], ["N", 0.5, 0.8333, 0.1291], ["N", 0.5, 0.3333, 0.1291], ["N", 0.6667, 0.6667, 0.1291], ["N", 0.8333, 1.0, 0.1291], ["N", 0.6667, 0.1667, 0.1291], ["N", 0.8333, 0.5, 0.1291], ["N", 0.0, 0.8333, 0.1291], ["N", 1.0, 0.3333, 0.1291], ["Ga", 0.1667, 0.6667, 0.1724], ["Ga", 0.3333, 1.0, 0.1724], ["Ga", 0.1667, 0.1667, 0.1724], ["Ga", 0.3333, 0.5, 0.1724], ["Ga", 0.5, 0.8333, 0.1724], ["Ga", 0.5, 0.3333, 0.1724], ["Ga", 0.6667, 0.6667, 0.1724], ["Ga", 0.8333, 1.0, 0.1724], ["Ga", 0.6667, 0.1667, 0.1724], ["Ga", 0.8333, 0.5, 0.1724], ["Ga", 0.0, 0.8333, 0.1724], ["Ga", 1.0, 0.3333, 0.1724], ["N", 0.0, 0.5, 0.1866], ["N", 0.1667, 0.8333, 0.1866], ["N", 0.0, 0.0, 0.1866], ["N", 0.1667, 0.3333, 0.1866], ["N", 0.3333, 0.6667, 0.1866], ["N", 0.3333, 0.1667, 0.1866], ["N", 0.5, 0.5, 0.1866], ["N", 0.6667, 0.8333, 0.1866], ["N", 0.5, 0.0, 0.1866], ["N", 0.6667, 0.3333, 0.1866], ["N", 0.8333, 0.6667, 0.1866], ["N", 0.8333, 0.1667, 0.1866], ["Ga", 0.0, 0.5, 0.2299], ["Ga", 0.1667, 0.8333, 0.2299], ["Ga", 0.0, 0.0, 0.2299], ["Ga", 0.1667, 0.3333, 0.2299], ["Ga", 0.3333, 0.6667, 0.2299], ["Ga", 0.3333, 0.1667, 0.2299], ["Ga", 0.5, 0.5, 0.2299], ["Ga", 0.6667, 0.8333, 0.2299], ["Ga", 0.5, 0.0, 0.2299], ["Ga", 0.6667, 0.3333, 0.2299], ["Ga", 0.8333, 0.6667, 0.2299], ["Ga", 0.8333, 0.1667, 0.2299], ["N", 0.1667, 0.6667, 0.244], ["N", 0.3333, 1.0, 0.244], ["N", 0.1667, 0.1667, 0.244], ["N", 0.3333, 0.5, 0.244], ["N", 0.5, 0.8333, 0.244], ["N", 0.5, 0.3333, 0.244], ["N", 0.6667, 0.6667, 0.244], ["N", 0.8333, 1.0, 0.244], ["N", 0.6667, 0.1667, 0.244], ["N", 0.8333, 0.5, 0.244], ["N", 0.0, 0.8333, 0.244], ["N", 1.0, 0.3333, 0.244], ["H", 0.3333, 1.0, 0.2666], ["H", 0.1667, 0.1667, 0.2666], ["H", 0.3333, 0.5, 0.2666], ["H", 0.5, 0.8333, 0.2666], ["H", 0.6667, 0.6667, 0.2666], ["H", 0.6667, 0.1667, 0.2666], ["H", 0.8333, 0.5, 0.2666], ["H", 0.0, 0.8333, 0.2666], ["H", 1.0, 0.3333, 0.2666], ["O", 0.3285, 0.8226, 0.7202], ["Lu", 0.1797, 0.4635, 0.814], ["Lu", 0.7079, 0.8585, 0.7484], ["O", 0.6768, 0.8379, 0.957], ["Lu", 0.8545, 0.6622, 0.9161], ["O", 0.9448, 0.4558, 0.8122], ["O", 0.8528, 0.2638, 0.8962], ["Lu", 0.1624, 0.8032, 0.7521], ["O", 0.8734, 0.3407, 0.7115], ["O", 0.6697, 0.9737, 0.8961], ["Lu", 0.6739, 0.8315, 0.8665], ["O", 0.2087, 0.1405, 0.7739], ["O", 0.1988, 0.4867, 0.8953], ["O", 0.5131, 0.1727, 0.7138], ["Lu", 0.8348, 0.017, 0.9291], ["O", 0.4989, 0.1474, 0.9045], ["O", 0.0617, 0.3075, 0.7813], ["O", 0.006, 0.5147, 0.6586], ["O", 0.3795, 0.2994, 0.8916], ["Ga", 0.6175, 0.0615, 0.7578], ["Lu", 0.222, 0.3264, 0.7496], ["O", 0.528, 0.7071, 0.72], ["O", 0.8668, 0.959, 0.8382], ["O", 0.8433, 0.8379, 0.8975], ["Lu", 0.7118, 0.3068, 0.8093], ["O", 0.658, 0.008, 0.7212], ["Lu", 0.0279, 0.9565, 0.8687], ["O", 0.3545, 0.765, 0.9052], ["O", 0.6646, 0.3288, 0.9601], ["Lu", 0.9929, 0.1605, 0.6826], ["O", 0.8451, 0.1758, 0.9588], ["Lu", 0.3537, 0.6691, 0.7504], ["O", 0.2161, 0.1288, 0.8472], ["O", 0.9881, 0.7803, 0.8416], ["Lu", 0.689, 0.1741, 0.6901], ["O", 0.3275, 0.172, 0.959], ["Lu", 0.385, 0.9472, 0.9272], ["O", 0.058, 0.1174, 0.9035], ["O", 0.3376, 0.674, 0.661], ["Lu", 0.1609, 0.6115, 0.9285], ["O", 0.3317, 0.1557, 0.6626], ["O", 0.1827, 0.6166, 0.8459], ["O", 0.7899, 0.1906, 0.7735], ["Lu", 0.3264, 0.9984, 0.6921], ["O", 0.6953, 0.1017, 0.8283], ["Ga", 0.3409, 0.6532, 0.8719], ["O", 0.6718, 0.4934, 0.7129], ["Lu", 0.956, 0.4014, 0.7578], ["O", 0.267, 0.8951, 0.7982], ["Lu", 0.8394, 0.3447, 0.9376], ["Lu", 0.954, 0.4323, 0.8655], ["Lu", 0.8508, 0.4987, 0.6877], ["O", 0.3449, 0.5132, 0.779], ["O", 0.5088, 0.3418, 0.7999], ["O", 0.9791, 0.7509, 0.7793], ["Lu", 0.849, 0.7934, 0.8106], ["O", 0.2092, 0.9676, 0.8961], ["O", 0.3248, 0.6527, 0.9604], ["Ga", 0.3535, 0.1241, 0.8762], ["O", 0.4884, 0.5013, 0.9576], ["O", 0.152, 0.3389, 0.6617], ["Lu", 0.5429, 0.3082, 0.7514], ["O", 0.0181, 0.4819, 0.9614], ["O", 0.167, 0.8476, 0.663], ["O", 0.8564, 0.6589, 0.9598], ["O", 0.4475, 0.087, 0.845], ["O", 0.6806, 0.6799, 0.7752], ["Lu", 0.4986, 0.6829, 0.9358], ["Lu", 0.5104, 0.5326, 0.8047], ["O", 0.5017, 0.5004, 0.6607], ["Lu", 0.1671, 0.5166, 0.6828], ["O", 0.1604, 0.6256, 0.7743], ["O", 0.9958, 0.9972, 0.6613], ["O", 0.5082, 0.6388, 0.8892], ["Lu", 0.4815, 0.3323, 0.686], ["O", 0.9877, 0.6598, 0.7194], ["Lu", 0.9963, 0.8377, 0.688], ["O", 0.8988, 0.9689, 0.7761], ["Ga", 0.0553, 0.0265, 0.7513], ["O", 0.0441, 0.1519, 0.7262], ["Lu", 0.0866, 0.6958, 0.816], ["O", 0.1874, 0.8535, 0.9542], ["O", 0.6622, 0.4949, 0.9068], ["Lu", 0.3259, 0.119, 0.8083], ["O", 0.4985, 0.0047, 0.6638], ["Lu", 0.8141, 0.6275, 0.7486], ["O", 0.5168, 0.9909, 0.9606], ["O", 0.6693, 0.3329, 0.6625], ["Lu", 0.8994, 0.1383, 0.8099], ["Lu", 0.6552, 0.1458, 0.8749], ["O", 0.6526, 0.8234, 0.6619], ["O", 0.8252, 0.8029, 0.7188], ["Lu", 0.148, 0.0309, 0.9365], ["Lu", 0.5475, 0.4849, 0.8702], ["O", 0.0375, 0.2936, 0.8434], ["O", 0.3509, 0.459, 0.8408], ["O", 0.4752, 0.7855, 0.844], ["O", 0.3969, 0.3428, 0.7274], ["Lu", 0.4761, 0.9375, 0.8165], ["O", 0.9675, 0.5563, 0.9046], ["O", 0.5176, 0.1272, 0.7784], ["O", 0.7316, 0.3571, 0.8546], ["O", 0.7619, 0.4272, 0.7657], ["Lu", 0.6526, 0.6623, 0.688], ["Lu", 0.1867, 0.3014, 0.8763], ["O", 0.1875, 0.4832, 0.7274], ["O", 0.8316, 0.6669, 0.6623], ["O", 0.6683, 0.6496, 0.8375], ["O", 0.9785, 0.9976, 0.9608], ["Lu", 0.5071, 0.3355, 0.9349], ["Lu", 0.4949, 0.833, 0.6877], ["O", 0.8232, 0.1521, 0.6599], ["O", 0.5403, 0.8759, 0.7742], ["O", 0.1449, 0.9574, 0.7243]]}, "definitions": "The barrier for holes is the channel's valence edge less the insulator's, and that for electrons is the insulator's conduction edge less the channel's. By our own rule, the glass's valence edge passes over one filled level for every 20 anions, which in oxides usually puts it 0.2 to 0.7 eV under the highest, and with nitrogen can put it further. Its conduction edge passes over up to as many empty levels that are spread over fewer than ten atoms.", "run_times": ["r²SCAN and HSE06 on the channel's crystal (4 atoms): 11 s on 16 vCPUs (Intel Xeon).", "melt, quench and vibrations of the glass with PET-MAD, 6 runs (100 atoms): 2,247 to 3,230 s each on 4 vCPUs (AMD EPYC).", "r²SCAN relaxation of the glass in the DFT code, 6 runs (100 atoms): 243 to 832 s each on 16 vCPUs (AMD EPYC, Intel Xeon).", "levels of the glass in the DFT code, once with HSE06 and twice with dielectric-dependent PBE0, 6 runs (100 atoms): 797 to 1,416 s each on 16 vCPUs (Intel Xeon).", "melt and quench of the insulator on the channel with PET-MAD, 10 runs (282 atoms): 1,160 to 3,391 s each on 16 vCPUs (AMD EPYC).", "r²SCAN relaxation of the stack in the DFT code, 10 runs (372 atoms): 436 to 831 s each on 16 vCPUs (Intel Xeon)."]}